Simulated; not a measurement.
{"property": "hyperfine couplings of a paramagnetic defect, as ESR and ENDOR would see them", "host": "wurtzite ZnO", "formula": "ZnO", "defect": "Na on a site of Zn next to a vacancy of O", "symbol": "Na_Zn–v_O", "charge": 0, "spin_S": "1/2", "method": "Every coupling is calculated by DFT, and not measured, in the plane-wave PAW program VASP 6.6.1 (a patched build), with the tensors as in Szász, Hornos, Marsman and Gali (Phys. Rev. B 88, 075202). Each is under its method's name: the screened hybrid HSE06; DD-PBE0, an unscreened hybrid with a share of 1/ε∞ = 0.229 of exact exchange (with ε∞ from r²SCAN in our DFT code); the meta-GGA r²SCAN; or the GGA PBEsol. With less exact exchange a trapped carrier tends to spread further. The cell has 140 sites, on r²SCAN's lattice from our DFT code, with one mean-value k-point, a cutoff of 400 eV and the PAW files Na_pv, O and Zn_GW. The starting structure and the spin came from an earlier search over sites, shapes and spins, in r²SCAN and HSE06 in our DFT code. HSE06 relaxed it at that spin, aiming at forces under 0.05 eV/Å. Each method was then made self-consistent at that one structure and spin, from HSE06's orbitals. To show the one k-point's error, which is probably smaller in the hybrids, PBEsol was also run on a 2×2×2 Monkhorst–Pack mesh. The contact term includes VASP's perturbative term for the core's polarisation at O, which VASP finds with a GGA's potential in every method. It leaves out the frozen core's polarisation at Na and Zn. The calculation is scalar-relativistic, with no spin–orbit coupling, and so has no g shift and no orbital term. It has no vibrations either. Nuclear spins, moments and abundances are from EasySpin's table, after Stone (IAEA INDC(NDS)-0658 and 0650). For Zn the quadrupole moment is from Stone's later table (INDC(NDS)-0833).", "lab_check": "For nuclei other than transition-metal guests' own, the method passed its check against 73 measured couplings of 45 centres: HSE06's median error in a coupling's size was 7%, with 65 within 30%. DD-PBE0's was 7%, r²SCAN's 10% and PBEsol's 19%. HSE06's median error in 16 measured quadrupole couplings' sizes was 8%, and 58 of 71 centres had the point group of their source's model. Signs weren't checked, and many of the measured values were read from abstracts or from others' tables. Another 8 measured centres have no finished calculation.", "known_error": "In tests in HSE06 on a few centres, the largest coupling of the atom with the most spin changed by up to 7% in a cell twice as large (5 centres, in SiC, AlN, Si₃N₄ and HfO₂), by up to 3% with a higher cutoff and finer grids (9 centres), and by under 1% when relaxed further (10). In the first two of those tests, weaker couplings changed by up to 11% and 6%. All of those were at the Γ point. For five more centres in smaller cells of InGaZnO₄, In₂O₃ and ZnO, three of them at a mean-value point, the higher cutoff and finer grids changed none by over 4%. In narrower gaps the spin reaches further, and the errors are larger: for Se⁺ in Si, in PBEsol, 512 sites on a mesh changed the nearest Si's coupling by about 20%, and a weaker one by over a factor of two. Each PAW file was tested on a few small radicals or free ions, against all-electron X2C in PySCF in the same functional, with the coupling's operator by our own code. Each isotope below has VASP's error in a for the worst test with s-like spin, and for the worst with pure p or d spin, whose a comes from polarisation alone, where there was such a test. Those errors are percentages of the all-electron HSE06 value, and a positive one lies on the side away from zero. With p or d spin, much of r²SCAN's and PBEsol's difference from HSE06 in a is this error in the core's treatment, so b and the atoms' spins compare the functionals more fairly. The field gradients weren't tested in that way. Quadrupole couplings of B, Zn, Ga, Ge and In may be somewhat off. Searching 61 defects again, with three times the random moves, found a lower state at 7 of their 183 stable charges (4%).", "definitions": "Couplings are for H = S·A·I, with the state's whole spin S, and include the sign of the isotope's magnetic moment. The isotropic part a is the contact term. The axial part b is half of the dipolar principal value of largest size, so an axial tensor has a + 2b along its axis and a − b across it. At g = 2, 28.0 MHz splits a line by 1 mT. Vzz is the electric field gradient's principal value of largest size, and η is |Vxx − Vyy|/|Vzz|. In the methods other than HSE06, b and Vzz are from the principal values whose axes lie nearest to HSE06's. An atom's spin is the net spin, in electrons, of all the space that is nearer to it than to any other atom, so a vacancy's is shared among its neighbours. The parts by angular momentum are those within its PAW sphere, which misses much of a diffuse orbital and can take in some of a neighbour's. Places are in Å from the defect's middle. They and the axes are in the Cartesian frame of the primitive cell below. A small v is a vacancy.", "notes": ["In the search this charge was never the lowest, at any Fermi level in the gap, so it would be seen only out of equilibrium, as after light or irradiation."], "structure_in_HSE06": {"in_words": "One Na lies on a 4-fold site of Zn, with 3 O at 2.16 to 2.18 Å. A 4-fold site of O is empty, 1.90 Å from the Na.", "atoms_as_element_x_y_z_spin": ["Na -0.78 0.45 0.29 0.09", "Zn 2.48 0.49 0.34 0.19", "Zn 0.82 -2.40 0.34 0.19", "Zn 0.81 -0.47 -2.41 0.16", "O -0.82 2.51 -0.35 0.01", "O -2.59 -0.55 -0.35 0.01", "O -0.82 0.48 2.48 0.00"]}, "spin_on_all_atoms_by_element": {"HSE06": {"Na": 0.09, "O": 0.32, "Zn": 0.59}, "DD-PBE0": {"Na": 0.09, "O": 0.33, "Zn": 0.58}, "r²SCAN": {"Na": 0.08, "O": 0.36, "Zn": 0.55}, "PBEsol": {"Na": 0.07, "O": 0.41, "Zn": 0.52}, "PBEsol on the mesh": {"Na": 0.07, "O": 0.41, "Zn": 0.52}}, "isotopes": {"²³Na": {"I": "3/2", "γ/2π_MHz/T": 11.269, "Q_barn": 0.104, "natural_abundance_percent": 100.0, "tests_on_radicals": {"with s-like spin": {"all_electron_a_in_HSE06_MHz": 877, "VASP's_error_percent": {"HSE06": -3, "r²SCAN": -13, "PBEsol": -3}}}}, "⁶⁷Zn": {"I": "5/2", "γ/2π_MHz/T": 2.669, "Q_barn": 0.122, "natural_abundance_percent": 4.1, "tests_on_radicals": {"with s-like spin": {"all_electron_a_in_HSE06_MHz": 577, "VASP's_error_percent": {"HSE06": -2, "r²SCAN": -1, "PBEsol": 0}}, "VASP's_error_in_b_in_HSE06_percent": 3}}, "¹⁷O": {"I": "5/2", "γ/2π_MHz/T": -5.774, "Q_barn": -0.0256, "natural_abundance_percent": 0.038, "tests_on_radicals": {"with s-like spin": {"all_electron_a_in_HSE06_MHz": -275, "VASP's_error_percent": {"HSE06": 3, "r²SCAN": 15, "PBEsol": 6}}, "with pure p spin": {"all_electron_a_in_HSE06_MHz": -58.8, "VASP's_error_percent": {"HSE06": 5, "r²SCAN": 69, "PBEsol": 19}}, "VASP's_error_in_b_in_HSE06_percent": 2}}}, "about_the_shells": "No symmetry was imposed on the runs. The approximate point group has those of the crystal's operations that keep the nearby atoms within 0.07 Å (0.2 Å in a flexible network, if its bonds match), and the main spins and their couplings within 15%, in HSE06 or on a mesh if one was run. Spins and tensors are averaged over it, since the supercell and its k-point often have less symmetry than the defect. Where they split like nuclei by more than that, the group found is too low. A shell is the nuclei of one element that lie about as far from the defect's middle and whose principal values match within about 5% of the largest, by symmetry or by chance. Its values are their mean, and its place, neighbours and axis are those of one of them. Only the defect's own atoms, those with the most spin and the most strongly coupled are given, and none that lies nearly as close to the defect's image in the next cell. The values are for one frozen structure, whose spin can be gathered on fewer atoms than ESR finds. A real centre that hops or tunnels between like distortions shows their average, and one on another of the host's sites may differ.", "approximate_point_group": "Cs", "shells": [{"nucleus": "²³Na", "count": 1, "role": "the defect's own", "place_Å": "-0.78 0.45 0.29", "from_the_nearest_atom_with_the_most_spin_Å": 3.27, "neighbours": "3 O at 2.16 to 2.18 Å", "spin_on_each_atom": {"HSE06": 0.094, "DD-PBE0": 0.093, "r²SCAN": 0.082, "PBEsol": 0.072, "PBEsol on the mesh": 0.072}, "spin_in_its_sphere_in_HSE06": {"s": 0.006, "p": 0.006}, "isotropic_a_MHz": {"HSE06": 48.0, "DD-PBE0": 47.3, "r²SCAN": 36.6, "PBEsol": 36.6, "PBEsol on the mesh": 37.1}, "axial_b_MHz": {"HSE06": 5.32, "DD-PBE0": 5.29, "r²SCAN": 5.28, "PBEsol": 3.96, "PBEsol on the mesh": 3.91}, "principal_values_in_HSE06_MHz": [58.6, 42.7, 42.6], "axis_of_b_in_HSE06": "0.83 -0.48 -0.27", "quadrupole_coupling_eQVzz/h_MHz": {"HSE06": 5.36, "DD-PBE0": 5.36, "r²SCAN": 5.16, "PBEsol": 5.28, "PBEsol on the mesh": 5.29}, "η_in_HSE06": 0.17}, {"nucleus": "⁶⁷Zn", "count": 2, "role": "the one with the most spin in HSE06", "place_Å": "0.82 -2.40 0.34", "neighbours": "3 O at 1.93 to 1.94 Å", "spin_on_each_atom": {"HSE06": 0.192, "DD-PBE0": 0.19, "r²SCAN": 0.179, "PBEsol": 0.153, "PBEsol on the mesh": 0.151}, "spin_in_its_sphere_in_HSE06": {"s": 0.025, "p": 0.032, "d": 0.007}, "isotropic_a_MHz": {"HSE06": 108, "DD-PBE0": 107, "r²SCAN": 107, "PBEsol": 97.9, "PBEsol on the mesh": 96.1}, "axial_b_MHz": {"HSE06": 6.88, "DD-PBE0": 6.87, "r²SCAN": 6.78, "PBEsol": 5.76, "PBEsol on the mesh": 5.7}, "principal_values_in_HSE06_MHz": [122, 101, 101], "axis_of_b_in_HSE06": "0.04 0.94 -0.33", "quadrupole_coupling_eQVzz/h_MHz": {"HSE06": 32.3, "DD-PBE0": 32.5, "r²SCAN": 32.2, "PBEsol": 33.9, "PBEsol on the mesh": 34.0}, "η_in_HSE06": 0.1}, {"nucleus": "⁶⁷Zn", "count": 1, "place_Å": "0.81 -0.47 -2.41", "from_the_nearest_atom_with_the_most_spin_Å": 3.36, "neighbours": "3 O at 1.93 Å", "spin_on_each_atom": {"HSE06": 0.16, "DD-PBE0": 0.158, "r²SCAN": 0.147, "PBEsol": 0.127, "PBEsol on the mesh": 0.127}, "spin_in_its_sphere_in_HSE06": {"s": 0.016, "p": 0.025, "d": 0.008}, "isotropic_a_MHz": {"HSE06": 66.1, "DD-PBE0": 65.5, "r²SCAN": 63.4, "PBEsol": 60.5, "PBEsol on the mesh": 61.0}, "axial_b_MHz": {"HSE06": 5.82, "DD-PBE0": 5.82, "r²SCAN": 5.75, "PBEsol": 4.89, "PBEsol on the mesh": 4.87}, "principal_values_in_HSE06_MHz": [77.7, 60.3, 60.2], "axis_of_b_in_HSE06": "0.05 -0.03 1.00", "quadrupole_coupling_eQVzz/h_MHz": {"HSE06": 37.7, "DD-PBE0": 37.9, "r²SCAN": 37.6, "PBEsol": 38.9, "PBEsol on the mesh": 38.9}, "η_in_HSE06": 0.03}, {"nucleus": "¹⁷O", "count": 2, "place_Å": "2.42 -3.26 -0.31", "from_the_nearest_atom_with_the_most_spin_Å": 1.93, "neighbours": "4 Zn at 1.93 to 1.99 Å", "spin_on_each_atom": {"HSE06": 0.033, "DD-PBE0": 0.034, "r²SCAN": 0.035, "PBEsol": 0.034, "PBEsol on the mesh": 0.033}, "spin_in_its_sphere_in_HSE06": {"s": 0.003, "p": 0.024}, "isotropic_a_MHz": {"HSE06": -24.2, "DD-PBE0": -24.1, "r²SCAN": -22.8, "PBEsol": -21.0, "PBEsol on the mesh": -20.9}, "core's_part_of_a_in_HSE06_MHz": 3.72, "axial_b_MHz": {"HSE06": -4.95, "DD-PBE0": -5.02, "r²SCAN": -5.29, "PBEsol": -4.76, "PBEsol on the mesh": -4.59}, "principal_values_in_HSE06_MHz": [-34.2, -19.4, -19.2], "axis_of_b_in_HSE06": "-0.49 0.87 0.00", "quadrupole_coupling_eQVzz/h_MHz": {"HSE06": -0.63, "DD-PBE0": -0.63, "r²SCAN": -0.65, "PBEsol": -0.73, "PBEsol on the mesh": -0.75}, "η_in_HSE06": 0.28}, {"nucleus": "¹⁷O", "count": 2, "place_Å": "0.79 -2.33 -2.90", "from_the_nearest_atom_with_the_most_spin_Å": 3.24, "neighbours": "4 Zn at 1.93 to 2.01 Å", "spin_on_each_atom": {"HSE06": 0.03, "DD-PBE0": 0.03, "r²SCAN": 0.031, "PBEsol": 0.03, "PBEsol on the mesh": 0.031}, "spin_in_its_sphere_in_HSE06": {"s": 0.003, "p": 0.022}, "isotropic_a_MHz": {"HSE06": -23.1, "DD-PBE0": -23.0, "r²SCAN": -21.8, "PBEsol": -20.2, "PBEsol on the mesh": -20.1}, "core's_part_of_a_in_HSE06_MHz": 3.43, "axial_b_MHz": {"HSE06": -4.6, "DD-PBE0": -4.65, "r²SCAN": -4.82, "PBEsol": -4.19, "PBEsol on the mesh": -4.39}, "principal_values_in_HSE06_MHz": [-32.3, -18.5, -18.5], "axis_of_b_in_HSE06": "0.06 0.55 0.83", "quadrupole_coupling_eQVzz/h_MHz": {"HSE06": -0.73, "DD-PBE0": -0.74, "r²SCAN": -0.74, "PBEsol": -0.79, "PBEsol on the mesh": -0.8}, "η_in_HSE06": 0.12}, {"nucleus": "¹⁷O", "count": 2, "place_Å": "2.39 0.47 2.28", "from_the_nearest_atom_with_the_most_spin_Å": 1.94, "neighbours": "4 Zn at 1.94 to 1.99 Å", "spin_on_each_atom": {"HSE06": 0.027, "DD-PBE0": 0.027, "r²SCAN": 0.028, "PBEsol": 0.027, "PBEsol on the mesh": 0.026}, "spin_in_its_sphere_in_HSE06": {"s": 0.003, "p": 0.019}, "isotropic_a_MHz": {"HSE06": -21.6, "DD-PBE0": -21.6, "r²SCAN": -20.9, "PBEsol": -19.9, "PBEsol on the mesh": -19.5}, "core's_part_of_a_in_HSE06_MHz": 3.02, "axial_b_MHz": {"HSE06": -4.11, "DD-PBE0": -4.16, "r²SCAN": -4.35, "PBEsol": -3.83, "PBEsol on the mesh": -3.67}, "principal_values_in_HSE06_MHz": [-29.8, -17.5, -17.4], "axis_of_b_in_HSE06": "0.49 0.33 0.80", "quadrupole_coupling_eQVzz/h_MHz": {"HSE06": -0.82, "DD-PBE0": -0.83, "r²SCAN": -0.83, "PBEsol": -0.86, "PBEsol on the mesh": -0.88}, "η_in_HSE06": 0.16}, {"nucleus": "¹⁷O", "count": 2, "place_Å": "2.38 2.32 -0.30", "from_the_nearest_atom_with_the_most_spin_Å": 1.94, "neighbours": "4 Zn at 1.94 to 2.00 Å", "spin_on_each_atom": {"HSE06": 0.023, "DD-PBE0": 0.024, "r²SCAN": 0.024, "PBEsol": 0.023, "PBEsol on the mesh": 0.024}, "spin_in_its_sphere_in_HSE06": {"s": 0.002, "p": 0.017}, "isotropic_a_MHz": {"HSE06": -17.8, "DD-PBE0": -17.8, "r²SCAN": -17.0, "PBEsol": -16.3, "PBEsol on the mesh": -16.4}, "core's_part_of_a_in_HSE06_MHz": 2.55, "axial_b_MHz": {"HSE06": -3.48, "DD-PBE0": -3.53, "r²SCAN": -3.65, "PBEsol": -3.15, "PBEsol on the mesh": -3.38}, "principal_values_in_HSE06_MHz": [-24.7, -14.4, -14.2], "axis_of_b_in_HSE06": "0.47 0.88 0.01", "quadrupole_coupling_eQVzz/h_MHz": {"HSE06": -0.98, "DD-PBE0": -0.98, "r²SCAN": -0.99, "PBEsol": -1.04, "PBEsol on the mesh": -1.05}, "η_in_HSE06": 0.3}, {"nucleus": "¹⁷O", "count": 1, "place_Å": "-0.82 0.47 -2.86", "from_the_nearest_atom_with_the_most_spin_Å": 4.6, "neighbours": "4 Zn at 1.93 to 2.01 Å", "spin_on_each_atom": {"HSE06": 0.021, "DD-PBE0": 0.021, "r²SCAN": 0.023, "PBEsol": 0.023, "PBEsol on the mesh": 0.02}, "spin_in_its_sphere_in_HSE06": {"s": 0.002, "p": 0.017}, "isotropic_a_MHz": {"HSE06": -14.7, "DD-PBE0": -14.6, "r²SCAN": -14.1, "PBEsol": -12.7, "PBEsol on the mesh": -13.9}, "core's_part_of_a_in_HSE06_MHz": 2.61, "axial_b_MHz": {"HSE06": -3.45, "DD-PBE0": -3.51, "r²SCAN": -3.82, "PBEsol": -3.55, "PBEsol on the mesh": -2.88}, "principal_values_in_HSE06_MHz": [-21.6, -11.3, -11.2], "axis_of_b_in_HSE06": "0.56 -0.32 0.77", "quadrupole_coupling_eQVzz/h_MHz": {"HSE06": -1.0, "DD-PBE0": -1.0, "r²SCAN": -1.01, "PBEsol": -1.02, "PBEsol on the mesh": -1.02}, "η_in_HSE06": 0.02}], "agreement_between_methods": {"about": "Each is against HSE06. The overlap is 1 − Σ|s − s′|/Σ(|s| + |s′|) over all atoms, and is 1 where their spins are the same. The counts and the mean are over the shells above that have a principal value of 5 MHz or more in HSE06, and the mean is of the changes' sizes, in the principal value whose axis lies nearest to that of HSE06's largest. DD-PBE0 has nearly HSE06's share of exact exchange in this host, so their agreement is little test.", "DD-PBE0": {"overlap_of_the_atoms'_spins": 0.99, "shells_with_the_same_sign_of_a": "8 of 8", "same_strongest_shell": true, "mean_change_in_the_largest_principal_value_percent": 0}, "r²SCAN": {"overlap_of_the_atoms'_spins": 0.94, "shells_with_the_same_sign_of_a": "8 of 8", "same_strongest_shell": true, "mean_change_in_the_largest_principal_value_percent": 4}, "PBEsol": {"overlap_of_the_atoms'_spins": 0.87, "shells_with_the_same_sign_of_a": "8 of 8", "same_strongest_shell": true, "mean_change_in_the_largest_principal_value_percent": 11}}, "host_crystal": {"space_group": "P6_3mc", "primitive_cell_Å": ["3.2354 0.0000 0.0000", "-1.6177 2.8020 0.0000", "0.0000 0.0000 5.2115"], "supercell_matrix": [[2, 4, -1], [1, -3, -1], [-4, -3, -1]], "nearest_image_Å": 12.4}, "run_times": ["a rough start in PBEsol or PBEsol+U, an HSE06 relaxation, and the couplings in HSE06 and then in the three other methods, and in PBEsol on a mesh, in VASP (139 atoms): 6,516 s on 32 vCPUs (AMD EPYC)."]}